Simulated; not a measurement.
{"formula": "Ni3Ir", "space_group": "C2/m", "property": "Bader charges", "method": {"name": "r²SCAN, with Bader's analysis of the density", "program": "our DFT code", "known_error": "In our tests on over 100 crystals, our DFT code's and VASP's mean charges of an element differed by 0.01 e in the median, and by about 0.3 e at most, in perchlorates, where our DFT code's match a calculation with all the electrons."}, "notes": ["A Bader charge is not an oxidation state: in a salt it's usually smaller, and in an alloy it also counts how the atoms share the space.", "Our own script averages the atoms' charges, and gives any maximum of the density on a bond between two like atoms of a non-metal or metalloid to those atoms.", "Electrons between the atoms, as in an electride, count as an atom's unless the density has a maximum there.", "The values leave out spin–orbit coupling.", "The remaining notes are on the crystal's structure and ground state.", "r²SCAN can give a metal moments that are too large, or that the real one lacks, and can choose the wrong order."], "values": {"mean_charges_e": {"Ni": 0.15, "Ir": -0.46}, "mean_basin_volumes_Å3": {"Ni": 10.3, "Ir": 15.6}}, "structure": {"cell": {"a": 8.431, "b": 2.576, "c": 4.366, "beta": 100.57}, "sites": [["Ni", "2a", 0, 0, 0], ["Ni", "4i", 0.251, 0, 0.7544], ["Ir", "2d", 0, 0.5, 0.5]], "relaxed_in": "r²SCAN", "starting_structure": "a calculated one from the Alexandria database"}, "ground_state": {"method": "r²SCAN", "program": "our DFT code", "energy_above_hull_meV_per_atom": 20, "magnetic_order": "ferromagnetic"}, "notes_on_the_results": {"notes": ["The remaining notes are on the crystal's structure and ground state.", "Another structure of this formula, one from Alexandria in space group Pnma, lies 6 meV per atom below the crystal."]}, "run_times": {"this_property": ["Our DFT code, r²SCAN single point with Bader charges (4 atoms, 5,184 k-points, spin-polarised): 70 s on 16 vCPUs (AMD EPYC)."]}}